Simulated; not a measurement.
{"formula": "NdGa6", "space_group": "P4/nbm", "property": "Bader charges", "method": {"name": "r²SCAN, with Bader's analysis of the density", "program": "our DFT code", "known_error": "In our tests on ten compounds of lanthanides with 4f in the core, our DFT code's charge on the lanthanide was 0.03 to 0.08 e higher than VASP's, and no other element's differed by more."}, "notes": ["Sites are numbered by element in the order of the structure's list, and are given only where an element's atoms differ by 0.05 e or more.", "A Bader charge is not an oxidation state: in a salt it's usually smaller, and in an alloy it also counts how the atoms share the space.", "Our own script averages the atoms' charges, and gives any maximum of the density on a bond between two like atoms of a non-metal or metalloid to those atoms.", "Electrons between the atoms, as in an electride, count as an atom's unless the density has a maximum there.", "The remaining notes are on the crystal's structure and ground state.", "Nd is calculated as trivalent, with its 4f electrons held in the core, so their moment and levels are left out. Its PAW file is pslibrary's, regenerated with an added f projector that was set by agreement with VASP."], "structure": {"origin_choice": 2, "cell": {"a": 6.017, "c": 7.597}, "sites": [["Nd", "2c", 0.75, 0.25, 0], ["Ga", "4g", 0.25, 0.25, 0.1611], ["Ga", "8m", 0.0443, 0.9557, 0.3458]], "relaxed_in": "r²SCAN", "starting_structure": "a calculated one from the Materials Project"}, "values": {"mean_charges_e": {"Nd": 1.39, "Ga": -0.23}, "charges_of_unlike_sites_e": {"Ga1": -0.51, "Ga2": -0.09}, "mean_basin_volumes_Å3": {"Nd": 21.0, "Ga": 19.4}}, "ground_state": {"method": "r²SCAN", "program": "our DFT code", "energy_above_hull_meV_per_atom": 0, "magnetic_order_without_4f_moments": "none"}, "run_times": {"this_property": ["Our DFT code, r²SCAN single point with Bader charges (14 atoms, 320 k-points): 56 s on 4 vCPUs (AMD EPYC)."]}}